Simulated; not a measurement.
{"formula": "Ba3Al", "space_group": "Cmcm", "property": "electric field gradients and quadrupole couplings", "method": {"name": "r²SCAN", "program": "dft", "known_error": "In our tests on 74 crystals, none a known magnet or with a U, 83 quadrupole couplings lay typically 10% from the measured ones, but small ones can be far off, and in four salts with nearly degenerate d orbitals Fe's Mössbauer splittings were mostly 1.6 to 3 times too large."}, "notes": ["The gradients are for atoms at rest. Vzz is the tensor's principal value of largest size. A coupling is the size of eQVzz/h, for the isotope's tabulated quadrupole moment Q (Stone, IAEA, INDC(NDS)-0833, 2021). A site's number counts its element's sites in the structure's order.", "The gradients are those of the magnetic state, whose order, uneven filling of the orbitals or slight distortion can give a site a gradient or an asymmetry that the structure's symmetry forbids. Where it makes a site's atoms differ, the largest is given. An NQR line leaves out the hyperfine field of that order, which would split it."], "caution": "Some of these results are doubtful; see the notes after them.", "values": {"sites": {"Ba1": {"Vzz_1e21_V_per_m2": 8.83, "asymmetry": 0.53, "isotope": "137Ba", "quadrupole_coupling_size_MHz": 50.4, "highest_NQR_line_MHz": 26.3}, "Ba2": {"Vzz_1e21_V_per_m2": -2.68, "asymmetry": 0.38, "isotope": "137Ba", "quadrupole_coupling_size_MHz": 15.3, "highest_NQR_line_MHz": 7.83}, "Al": {"Vzz_1e21_V_per_m2": 2.24, "asymmetry": 0.37, "Vzz_axis": "at 47° to its shortest bond (to Ba)", "isotope": "27Al", "quadrupole_coupling_size_MHz": 7.94, "highest_NQR_line_MHz": 2.32}}}, "structure": {"cell": {"a": 4.601, "b": 15.868, "c": 11.216}, "sites": [["Ba", "4c", 0, 0.0704, 0.25], ["Ba", "8f", 0, 0.3535, 0.0686], ["Al", "4c", 0, 0.741, 0.25]], "relaxed_in": "r²SCAN", "starting_structure": "a calculated one from the Alexandria database"}, "ground_state": {"method": "r²SCAN", "program": "dft", "energy_above_hull_meV_per_atom": 61, "magnetic_order": "antiferromagnetic"}, "notes_on_the_results": {"notes": ["At Ba1 and Ba2, a coarser mesh of k-points may change the gradient by up to a quarter, or by 0.04 × 10²¹ V/m² where it is small.", "The remaining notes are on the crystal's structure and ground state.", "DFT often gives a metal weak moments that the real one lacks, so this one's may not be real.", "In its magnetic order, a distortion shifts atoms by up to 0.03 Å, which is averaged out in the structure that is given."]}, "run_times": {"this_property": ["r²SCAN single point with electric field gradients, 2 runs (16 atoms, spin-polarised): 8.3 min (120 k-points) and 16 min (240 k-points) on 16 vCPUs (AMD EPYC).", "r²SCAN single point (16 atoms, 120 k-points, spin-polarised): 8.3 min on 16 vCPUs (AMD EPYC).", "Together these used 8.6 vCPU-hours."]}}